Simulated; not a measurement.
{"formula": "ScPaVO6", "space_group": "C2", "property": "refractive index and optical absorption", "method": {"name": "r²SCAN by independent particles, moved to HSE06's gap, without excitons, local fields, phonons or spin–orbit coupling", "program": "dft", "known_error": "We have no test on magnets, and in our tests on 54 other crystals with direct gaps over 1.2 eV, it missed the refractive index measured below the gap by 3% on average."}, "notes": ["The onsets share the error of HSE06's gap. In our tests on seven magnetic oxides of Ti or V, HSE06's gap was 0.9 to 2.2 eV wider than the measured one.", "Coordinates of k are in the reciprocal axes of the conventional cell.", "The remaining notes are on the crystal's structure and ground state.", "Few compounds of Pa have been made, so a missing competing phase is likelier than usual.", "r²SCAN can choose the wrong magnetic order, or give one to a crystal that really has none."], "caution": "Some of these results are doubtful; see the notes after them.", "values": {"refractive_index_at_long_wavelengths": 2.19, "electronic_permittivity": 4.79, "refractive_index_at_589_nm": 2.27, "refractive_index_at_589_nm_by_polarisation": {"at 33° from a": 2.21, "at 33° from c": 2.28, "along b": 2.31}, "birefringence_at_long_wavelengths": 0.08, "birefringence_at_589_nm": 0.096, "abbe_number": 15, "onset_of_direct_absorption_at_1_per_μm_eV": 2.84, "onset_above_band_gap_eV": 0.02, "onset_of_direct_absorption_at_10_per_μm_eV": 2.99, "direct_absorption_at_589_nm_per_μm": 0, "efficiency_of_an_ideal_solar_cell_0.5_μm_thick_by_direct_absorption_percent": 4.6}, "structure": {"cell": {"a": 5.179, "b": 8.889, "c": 9.553, "beta": 90.08}, "sites": [["Sc", "4c", 0.0097, 0, 0.2494], ["Pa", "2a", 0, 0.3305, 0], ["Pa", "2b", 0, 0.3302, 0.5], ["V", "4c", 0.0041, 0.6651, 0.2501], ["O", "4c", 0.1413, 0.8137, 0.6404], ["O", "4c", 0.1527, 0.5046, 0.6327], ["O", "4c", 0.156, 0.5129, 0.1413], ["O", "4c", 0.1641, 0.8231, 0.1339], ["O", "4c", 0.1768, 0.1639, 0.6338], ["O", "4c", 0.1908, 0.1638, 0.1318]], "relaxed_in": "r²SCAN", "starting_structure": "a calculated one from the Alexandria database"}, "ground_state": {"method": "r²SCAN", "program": "dft", "energy_above_hull_meV_per_atom": 76, "magnetic_order": "ferromagnetic", "kind_of_order_is_decided_in_this_method": false}, "notes_on_the_results": {"notes": ["Every transition is moved up by 2.05 eV, which makes the least direct gap 2.84 eV, as in HSE06. That is also its band gap, to within 0.02 eV.", "The transition across r²SCAN's least direct gap, at a point near k = (0.56, 0.04, 0.38), is forbidden or nearly so: its Kane energy 2|p|²/m is under 0.01 eV. No transition at that point up to 3.0 eV higher has a mean Kane energy of 1 eV.", "The polarisations' onsets lie close together: their spread, from where one reaches 1 per μm to where all do, is 0.03 eV.", "Up to 10 eV, the mean ε₂, smoothed by 0.1 eV, has peaks of 1.3 at 3.0 eV, 5.7 at 6.7 eV and 6.0 at 8.9 eV.", "Sunlight (AM1.5G) offers 2.9 mA/cm² above the band gap of 2.83 eV, of which a film 500 nm thick on a mirror, with no reflection at its front, absorbs 2.0. With only the radiative loss of a perfect absorber with that gap, a film's efficiency would be 4.6%. That is as uncertain as the absorption near the edge.", "The shift exceeds the gap that it corrects, so the strength of the absorption near the edge is uncertain. Where that absorption is strong, the index is uncertain too, even at long wavelengths. In a magnet one shift for all transitions is crude, and those within an ion's own shell, which colour many such crystals, are missing. If p, d or f levels of Pa form a band edge, spin–orbit coupling mixes them, which can brighten a weak or forbidden transition, though not one that parity forbids. r²SCAN misplaces the f levels of Pa, so the transitions from or to them are unreliable.", "The remaining notes are on the crystal's structure and ground state.", "The crystal's relaxation began in space group P312 with 9 atoms in the primitive cell, and didn't keep that symmetry.", "Without a U, the gap in r²SCAN of a compound with moments on an open d shell can be several times too narrow."]}, "run_times": {"this_property": ["HSE06 single point with band energies (18 atoms, 32 k-points, bands at 6 k-points, spin-polarised): 4.7 min on 16 vCPUs (Intel Xeon).", "r²SCAN single point with independent-particle optics, 2 runs (18 atoms, 180 k-points, spin-polarised): 2.0 min (1 k-point for the optics, 67 empty bands) and 20 min (94 empty bands, k·p interpolation between the k-points) on 16 vCPUs (Intel Xeon).", "Together these used 7.2 vCPU-hours."]}}